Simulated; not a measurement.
{"material": "amorphous SiO₂/largely crystalline HfO₂ with an oxide layer of 75% Y and 25% La", "family": "dipole layers between amorphous silica and largely crystalline hafnia", "design": {"dopant": "Y", "codopant": "La", "share": 25}, "added_cations_1e14_per_cm2": {"La": 1.81, "Y": 5.44}, "method": "Learned potentials made this structure. NEP89 quenched the two films, and PET-MAD relaxed them, and then, with every mass set to 25 u, melted the middle of the stack at 5000 K, held it at 3200 K for 4.5 ps, cooled it to 1400 K in 9 ps and then to 100 K, and relaxed it. r²SCAN at 500 eV (PAW, Γ point, dipole correction) then relaxed it for up to 12 steps, towards 0.12 eV/Å. Atoms tagged 0 stayed where the potentials put them, and those tagged 2 moved as one body. The undoped stacks' and crystalline oxides' values were calculated beforehand in the DFT code, with the same PAW files. A threshold shift is the vacuum step of a blank, which is the same stack with a layer of HfO₂, less this stack's.", "check_against_measurements": "This method missed its check: for six elements, differences between mean shifts were 0.32 V off, where 0.25 was allowed and predicting no change gives 0.44. That supports a large change's direction, and not its size. The other quantities are unchecked. Measured with Y alone, in other stacks: −0.14 V for 0.1 nm of its oxide, and −0.22 V for 0.7 nm (Zheng et al., IEEE Transactions on Electron Devices, 2022).", "limits": "There is no silicon channel, gate metal or fixed charge, and the layer was put at the interface by hand. The potentials have no explicit long-range electrostatics. PET-MAD's energies favour large dipoles more than r²SCAN's do, so it probably exaggerates differences between layers. The slab's free faces can set its gap. The melt's height is fixed by an assumed volume for each oxide, which the added thickness mostly repeats.", "note": "This is one small glass. Its step scatters from glass to glass by 0.6 to 1.2 V, depending on the layer, so only the mean of many is a prediction. A state's shares are as the DFT code divides it among the atoms, and another division would give other shares.", "zero_of_the_shifts": "The blank only adds HfO₂ to HfO₂, which should shift nothing, yet its vacuum step lies 0.26 ± 0.05 V from that of the stack with no layer, for an unknown cause. So the zero of these shifts is unsure by about that much, and those from the blank were mostly more negative than the measured ones.", "threshold_shift_of_all_cells_V": {"mean": -0.357, "standard_error": 0.072, "cells": 128, "mean_from_the_stack_with_no_layer": -0.092}, "r2SCAN": {"vacuum_step_hafnia_less_silica_eV": -1.004, "slab_gap_eV": 4.434, "highest_filled_state_shares": {"O": 0.95, "Si": 0.0, "Hf": 0.05, "La": 0.0, "Y": 0.0}, "lowest_empty_state_shares": {"O": 0.49, "Si": 0.01, "Hf": 0.37, "La": 0.04, "Y": 0.09}, "threshold_shift_V": -0.857, "largest_force_left_eV_per_angstrom": 0.076, "dopants": {"La": {"effective_coordination_number": 6.01, "oxygen_bond_angstrom": 2.46, "share_of_its_oxygens_on_Si": 0.5, "share_of_its_oxygens_on_Hf": 0.42}, "Y": {"effective_coordination_number": 5.02, "oxygen_bond_angstrom": 2.257, "share_of_its_oxygens_on_Si": 0.42, "share_of_its_oxygens_on_Hf": 0.54}}, "Si_O_Si_bridges": 42, "oxygens_on_one_Si": 12, "O_O_bonds": 0}, "structure_from_the_learned_potentials": {"cell_angstrom": [10.5, 10.5, 29.0], "elements": "O O O O Si O Si O O O O O Si O O Si Si Si O Si Si O O O Si O Si O O Si O O O Si O O O O O Si Si O O Si O O O O O Si Si O O O O O O Si Si O Si O O O Si Si O O Si O O Si O Hf Hf O O O O O O O O O O O O Hf O O Hf Hf O O O Hf Hf O O Hf O Hf Hf O Hf Hf Hf Hf O O Hf O Hf O O O O O O O O O O Hf O O O O Hf Hf Hf Hf O O O O Hf O Hf O O Hf O O O O La Y O Y Y O Y O O O Y O O Y O O O La", "tags": "01001111001000010100011011110001001000001110110010001011111100011010110121211222221112211222122211121112112111222212111121112122211212222221211111111111111111111111", "positions_angstrom": [[7.958, 3.794, 7.556], [6.19, 8.997, 10.066], [5.118, 6.359, 5.256], [9.864, 5.05, 6.005], [2.904, 9.731, 9.501], [0.504, 3.198, 9.508], [3.045, 4.028, 11.061], [2.136, 7.966, 13.177], [9.252, 0.925, 7.708], [0.346, 1.408, 5.574], [4.036, 5.277, 11.367], [6.62, 9.999, 7.57], [1.799, 3.466, 8.519], [5.679, 4.941, 7.345], [5.818, 0.955, 5.397], [9.204, 6.334, 11.385], [1.825, 1.175, 6.252], [6.675, 10.365, 10.874], [1.164, 7.209, 6.463], [4.845, 2.131, 5.948], [5.746, 4.946, 5.712], [6.322, 3.481, 9.645], [5.774, 1.219, 11.156], [1.703, 10.051, 6.258], [0.908, 0.801, 10.911], [1.169, 10.37, 12.204], [6.256, 2.195, 15.583], [5.836, 3.701, 12.29], [5.318, 7.782, 7.586], [0.31, 5.913, 7.037], [3.46, 8.271, 5.911], [3.213, 2.699, 11.924], [8.858, 8.914, 8.737], [5.643, 9.071, 8.519], [3.072, 9.092, 10.985], [2.117, 8.838, 8.336], [7.311, 4.863, 5.247], [4.976, 3.59, 5.196], [1.847, 2.175, 7.54], [2.095, 8.552, 6.738], [9.272, 7.446, 9.303], [1.338, 2.345, 18.915], [7.684, 0.527, 9.781], [9.296, 1.217, 6.078], [8.091, 6.678, 10.179], [3.075, 3.759, 9.44], [4.357, 10.012, 8.837], [9.771, 6.56, 8.062], [7.412, 9.89, 12.265], [6.4, 3.652, 8.029], [5.002, 7.804, 5.986], [8.697, 2.614, 5.502], [10.334, 7.284, 10.568], [8.28, 0.032, 5.528], [10.09, 0.244, 10.181], [8.004, 2.573, 11.548], [1.539, 4.579, 11.538], [8.979, 0.019, 9.01], [6.48, 2.749, 11.114], [8.918, 6.789, 12.876], [6.719, 10.214, 5.933], [3.318, 1.574, 5.674], [5.481, 2.404, 7.458], [0.331, 2.192, 11.733], [0.25, 3.72, 11.011], [8.514, 4.124, 6.06], [2.11, 0.651, 9.83], [6.064, 8.851, 5.308], [4.971, 5.023, 12.68], [4.794, 1.74, 15.083], [1.253, 4.799, 7.769], [2.481, 9.371, 12.525], [6.376, 2.358, 21.98], [9.481, 9.25, 19.517], [7.84, 2.356, 23.373], [10.406, 7.615, 20.259], [10.266, 4.112, 20.176], [1.123, 5.859, 21.984], [1.123, 9.363, 21.98], [1.126, 2.362, 21.99], [9.098, 9.372, 21.783], [3.887, 7.612, 23.739], [7.57, 2.355, 19.062], [10.198, 0.592, 20.119], [6.722, 1.019, 16.674], [6.693, 4.104, 23.802], [3.85, 9.373, 21.784], [1.368, 0.505, 17.764], [1.326, 4.284, 15.36], [3.885, 4.11, 23.75], [5.263, 7.607, 22.274], [7.845, 5.855, 23.372], [2.393, 9.557, 16.676], [1.448, 7.611, 23.792], [9.101, 2.359, 21.791], [5.257, 0.609, 22.272], [6.311, 4.0, 18.449], [5.084, 7.611, 20.178], [7.994, 5.022, 18.645], [0.007, 0.612, 22.275], [4.881, 2.319, 18.318], [3.956, 9.229, 19.572], [6.302, 0.778, 18.681], [6.698, 7.606, 23.798], [3.97, 5.94, 19.569], [8.792, 0.711, 15.898], [7.845, 9.36, 23.369], [3.392, 2.423, 19.639], [2.917, 6.762, 16.032], [5.084, 0.514, 20.222], [2.595, 5.859, 23.369], [6.372, 9.358, 21.984], [2.594, 2.36, 23.378], [9.133, 4.11, 23.746], [2.855, 4.318, 18.814], [1.441, 0.608, 23.802], [2.751, 0.392, 19.275], [5.087, 4.146, 20.146], [2.078, 1.956, 16.506], [8.734, 7.459, 18.333], [9.132, 0.608, 23.748], [7.72, 9.874, 18.794], [9.914, 3.573, 17.457], [9.554, 5.925, 19.586], [6.69, 0.609, 23.798], [7.484, 6.601, 15.767], [3.883, 0.612, 23.746], [1.444, 4.112, 23.804], [0.01, 7.611, 22.271], [9.644, 2.404, 19.276], [1.506, 7.655, 17.185], [0.009, 4.108, 22.278], [9.834, 0.99, 17.589], [9.1, 5.861, 21.786], [9.137, 7.612, 23.74], [3.852, 5.856, 21.786], [2.594, 9.363, 23.368], [3.85, 2.364, 21.792], [5.257, 4.105, 22.278], [0.527, 5.9, 18.068], [6.374, 5.854, 21.987], [1.371, 3.794, 17.319], [5.131, 9.607, 17.955], [2.843, 7.57, 18.909], [3.872, 4.718, 13.914], [3.344, 10.287, 13.574], [5.089, 5.944, 15.631], [7.332, 7.92, 13.837], [5.274, 5.756, 18.05], [4.217, 9.994, 15.577], [7.067, 8.356, 17.161], [5.847, 6.25, 13.259], [1.735, 6.197, 14.248], [0.426, 9.171, 18.15], [9.548, 4.724, 11.322], [0.258, 7.062, 15.692], [9.262, 5.686, 16.529], [7.561, 1.944, 14.604], [8.225, 9.368, 15.537], [8.84, 1.139, 12.755], [10.083, 1.031, 14.526], [6.307, 3.659, 16.348], [5.569, 8.365, 15.356], [2.637, 2.387, 14.104]]}, "structure_after_r2SCAN": {"cell_angstrom": [10.5, 10.5, 29.0], "elements": "O O O O Si O Si O O O O O Si O O Si Si Si O Si Si O O O Si O Si O O Si O O O Si O O O O O Si Si O O Si O O O O O Si Si O O O O O O Si Si O Si O O O Si Si O O Si O O Si O Hf Hf O O O O O O O O O O O O Hf O O Hf Hf O O O Hf Hf O O Hf O Hf Hf O Hf Hf Hf Hf O O Hf O Hf O O O O O O O O O O Hf O O O O Hf Hf Hf Hf O O O O Hf O Hf O O Hf O O O O La Y O Y Y O Y O O O Y O O Y O O O La", "tags": "01001111001000010100011011110001001000001110110010001011111100011010110121211222221112211222122211121112112111222212111121112122211212222221211111111111111111111111", "positions_angstrom": [[7.958, 3.794, 7.556], [6.191, 8.946, 10.051], [5.118, 6.359, 5.256], [9.864, 5.05, 6.005], [2.923, 9.694, 9.486], [0.556, 3.175, 9.537], [3.205, 3.945, 10.95], [2.123, 7.796, 13.04], [9.252, 0.925, 7.708], [0.346, 1.408, 5.574], [4.24, 5.172, 11.172], [6.62, 9.999, 7.57], [1.799, 3.466, 8.519], [5.679, 4.941, 7.345], [5.818, 0.955, 5.397], [9.378, 6.328, 11.378], [1.825, 1.175, 6.252], [6.71, 10.285, 10.866], [1.164, 7.209, 6.463], [4.845, 2.131, 5.948], [5.746, 4.946, 5.712], [6.365, 3.422, 9.634], [5.882, 1.161, 11.208], [1.703, 10.051, 6.258], [0.978, 0.752, 10.889], [1.229, 10.264, 12.137], [6.424, 1.946, 15.326], [6.017, 3.615, 12.256], [5.318, 7.782, 7.586], [0.31, 5.913, 7.037], [3.46, 8.271, 5.911], [3.379, 2.573, 11.719], [8.858, 8.914, 8.737], [5.643, 9.071, 8.519], [3.113, 8.993, 10.924], [2.117, 8.838, 8.336], [7.311, 4.863, 5.247], [4.976, 3.59, 5.196], [1.847, 2.175, 7.54], [2.095, 8.552, 6.738], [9.313, 7.454, 9.305], [1.542, 2.034, 18.643], [7.692, 0.479, 9.77], [9.296, 1.217, 6.078], [8.196, 6.659, 10.236], [3.131, 3.76, 9.331], [4.357, 10.012, 8.837], [9.771, 6.56, 8.062], [7.491, 9.753, 12.201], [6.4, 3.652, 8.029], [5.002, 7.804, 5.986], [8.697, 2.614, 5.502], [10.442, 7.303, 10.509], [8.28, 0.032, 5.528], [10.103, 0.268, 10.193], [8.176, 2.521, 11.431], [1.725, 4.504, 11.539], [9.0, 0.015, 9.006], [6.627, 2.67, 11.074], [9.159, 6.76, 12.876], [6.719, 10.214, 5.933], [3.318, 1.574, 5.674], [5.481, 2.404, 7.458], [0.495, 2.145, 11.752], [0.39, 3.677, 11.053], [8.514, 4.124, 6.06], [2.141, 0.613, 9.79], [6.064, 8.851, 5.308], [5.136, 4.945, 12.508], [4.969, 1.528, 14.801], [1.253, 4.799, 7.769], [2.504, 9.211, 12.454], [6.618, 2.007, 21.69], [9.69, 8.899, 19.247], [8.082, 2.004, 23.083], [10.65, 7.269, 19.974], [10.487, 3.768, 19.897], [1.365, 5.507, 21.693], [1.365, 9.011, 21.69], [1.368, 2.01, 21.7], [9.34, 9.02, 21.492], [4.129, 7.261, 23.449], [7.782, 2.046, 18.775], [10.447, 0.241, 19.834], [6.845, 0.733, 16.396], [6.935, 3.752, 23.512], [4.092, 9.021, 21.494], [1.577, 0.186, 17.528], [1.525, 3.966, 15.102], [4.127, 3.759, 23.46], [5.505, 7.255, 21.984], [8.087, 5.504, 23.082], [2.642, 9.232, 16.501], [1.69, 7.26, 23.502], [9.343, 2.008, 21.501], [5.499, 0.257, 21.982], [6.538, 3.697, 18.18], [5.316, 7.287, 19.886], [8.21, 4.721, 18.363], [0.249, 0.26, 21.985], [5.079, 1.998, 18.046], [4.156, 8.9, 19.307], [6.51, 0.474, 18.419], [6.94, 7.255, 23.508], [4.183, 5.613, 19.308], [8.946, 0.44, 15.706], [8.087, 9.009, 23.079], [3.603, 2.107, 19.358], [3.111, 6.474, 15.801], [5.317, 0.167, 19.952], [2.837, 5.507, 23.079], [6.614, 9.006, 21.694], [2.836, 2.008, 23.087], [9.375, 3.759, 23.456], [3.068, 4.007, 18.542], [1.683, 0.257, 23.511], [2.972, 0.083, 19.03], [5.311, 3.81, 19.868], [2.293, 1.625, 16.258], [8.952, 7.149, 18.1], [9.374, 0.256, 23.457], [7.939, 9.585, 18.529], [10.099, 3.245, 17.183], [9.79, 5.581, 19.311], [6.932, 0.257, 23.508], [7.645, 6.336, 15.571], [4.125, 0.26, 23.456], [1.686, 3.761, 23.514], [0.252, 7.26, 21.98], [9.854, 2.058, 19.013], [1.711, 7.332, 16.957], [0.251, 3.756, 21.988], [10.046, 0.68, 17.344], [9.342, 5.51, 21.496], [9.379, 7.261, 23.449], [4.094, 5.505, 21.496], [2.836, 9.012, 23.077], [4.092, 2.012, 21.502], [5.499, 3.753, 21.987], [0.745, 5.542, 17.804], [6.616, 5.503, 21.697], [1.55, 3.492, 17.068], [5.337, 9.303, 17.711], [3.044, 7.232, 18.681], [4.01, 4.63, 13.697], [3.406, 10.09, 13.484], [5.285, 5.716, 15.422], [7.462, 7.808, 13.693], [5.494, 5.452, 17.803], [4.435, 9.797, 15.433], [7.237, 8.031, 16.996], [6.007, 6.176, 13.055], [1.932, 5.927, 14.016], [0.628, 8.856, 17.881], [9.732, 4.722, 11.36], [0.459, 6.743, 15.485], [9.433, 5.398, 16.251], [7.739, 1.711, 14.378], [8.389, 9.099, 15.39], [8.96, 0.98, 12.591], [10.214, 0.749, 14.326], [6.505, 3.393, 16.103], [5.738, 8.139, 15.178], [2.77, 2.121, 13.895]]}, "run_times": ["melt and quench of 2 cells with the learned potential PET-MAD, 64 runs (164 atoms): 2,254 to 5,238 s each on 4 vCPUs (AMD EPYC, Intel Xeon).", "r²SCAN relaxation, 128 runs (164 atoms): 128 to 759 s each on 16 vCPUs (AMD EPYC, Intel Xeon).", "HSE06 single point, 4 runs (164 atoms): 476 to 512 s each on 16 vCPUs (AMD EPYC)."]}